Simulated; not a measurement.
{"formula": "Pb7V4O8F18", "space_group": "P2_1/c", "property": "orbital make-up of the electronic states", "method": {"name": "r²SCAN, with Löwdin's projections of the states", "program": "our DFT code", "known_error": "In our tests on 61 crystals, our DFT code and VASP agreed within 0.05 eV on a centre and 1 point on a share nine times in ten, but another choice of orbitals often changes a share by 10 to 60% of itself, and typically moves a centre by 0.1 eV, or by 0.3 for an early metal's d and 0.7 for a metal's p."}, "notes": ["Our DFT code projects the states on free atoms' orbitals, made orthogonal by Löwdin's method, and our own script averages over energy, so counts and shares are approximate.", "A shell's centre is the mean energy of the middle 80% of its filled states, over all its element's atoms, and its marks are the means around their 10% and 90% points. Its count includes its share of the bonds, so a formally empty shell has one too.", "What a shell has below the lowest energy that is counted, as in the 2s bands of N, O and F, is left out, so its count can be short.", "Energies are from the valence-band top, and states are counted down to −12 eV, or −17 for Pb 6s. A shell may have gaps between its marks, so its centre is a mean and needn't be a level. Weight in a distant band can pull a mark far out, and the centre too.", "The shares of the highest filled and the lowest empty state are means over any states that are degenerate with them. Those within 0.3 eV can differ, since a flatter band nearby can outweigh that state.", "The rest of the states lies in shells that aren't named, such as most elements' outer s, or in no orbital, as between the atoms. Most metals' empty p shells aren't projected on, so their neighbours' counts and shares take in part of that weight.", "These states are calculated without spin–orbit coupling, which would split Pb 6p.", "The remaining notes are on the crystal's structure and ground state.", "In our tests on thirteen oxides of pentavalent V, the gap in r²SCAN was from 13% narrower than the measured one to 30% wider, and more often wider."], "structure": {"cell": {"a": 10.207, "b": 7.326, "c": 15.872, "beta": 120.02}, "sites": [["Pb", "2a", 0, 0, 0], ["Pb", "4e", 0.0907, 0.0198, 0.6458], ["Pb", "4e", 0.3537, 0.6535, 0.0297], ["Pb", "4e", 0.471, 0.1738, 0.1837], ["V", "4e", 0.1997, 0.5076, 0.7706], ["V", "4e", 0.2395, 0.1393, 0.9054], ["O", "4e", 0.1416, 0.6018, 0.8396], ["O", "4e", 0.17, 0.2394, 0.2999], ["O", "4e", 0.3853, 0.5165, 0.839], ["O", "4e", 0.3989, 0.2384, 0.9768], ["F", "4e", 0.0277, 0.5107, 0.3433], ["F", "4e", 0.0886, 0.659, 0.0038], ["F", "4e", 0.1309, 0.2228, 0.4512], ["F", "4e", 0.1928, 0.6994, 0.6901], ["F", "4e", 0.2134, 0.1464, 0.1589], ["F", "4e", 0.2631, 0.5279, 0.5115], ["F", "4e", 0.3018, 0.5557, 0.3632], ["F", "4e", 0.3405, 0.0172, 0.6546], ["F", "4e", 0.4745, 0.6762, 0.6733]], "relaxed_in": "r²SCAN", "starting_structure": "a measured one from the Crystallography Open Database"}, "values": {"filled_shells": {"Pb 6s": {"electrons_per_atom": 1.9, "centre_eV": -4.55, "lower_mark_eV": -6.7, "upper_mark_eV": -0.5}, "Pb 6p": {"electrons_per_atom": 0.7, "centre_eV": -3.46, "lower_mark_eV": -4.7, "upper_mark_eV": -1.6}, "V 3d": {"electrons_per_atom": 2.8, "centre_eV": -3.48, "lower_mark_eV": -4.9, "upper_mark_eV": -1.3}, "O 2p": {"electrons_per_atom": 4.6, "centre_eV": -2.23, "lower_mark_eV": -4.4, "upper_mark_eV": -0.6}, "F 2p": {"electrons_per_atom": 5.6, "centre_eV": -3.02, "lower_mark_eV": -4.9, "upper_mark_eV": -1.5}}, "shares_within_0.3_eV_of_the_valence_band_top_percent": {"O 2p": 60, "F 2p": 18, "Pb 6s": 16, "V 3d": 3, "Pb 6p": 2, "the rest": 1}, "shares_within_0.3_eV_of_the_conduction_band_bottom_percent": {"V 3d": 74, "O 2p": 13, "F 2p": 8, "Pb 6p": 2, "the rest": 2}, "shares_of_the_highest_filled_state_percent": {"O 2p": 54, "F 2p": 22, "Pb 6s": 20, "V 3d": 2, "Pb 6p": 1, "the rest": 1}, "shares_of_the_lowest_empty_state_percent": {"V 3d": 74, "O 2p": 13, "F 2p": 7, "Pb 6p": 4, "the rest": 2}}, "ground_state": {"method": "r²SCAN", "program": "our DFT code", "energy_above_hull_meV_per_atom": 0, "magnetic_order": "none"}, "run_times": {"this_property": ["Our DFT code, r²SCAN single point with density of states (74 atoms, 36 k-points, 192-point k-mesh for the density of states): 5.2 min on 16 vCPUs (AMD EPYC)."]}}